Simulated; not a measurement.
{"formula": "ZrFeSi", "space_group": "Pnma", "property": "shifts of the vibrations at Γ with pressure", "method": {"name": "harmonic modes at Γ, from force constants by displacements in r²SCAN, in cells with 2% less and more volume, with the shape and atoms relaxed, in the same magnetic order", "program": "The DFT code, with our own scripts for the modes and their slopes", "known_error": "In our only test on a metal, Sb, the slope was nearly twice the measured one, while in 14 insulators without moments, half of 62 measured slopes, all under 10 cm⁻¹ per GPa, were met within 0.4."}, "notes": ["A Grüneisen parameter is −d ln ν/d ln V, and a slope is that times the frequency over the bulk modulus, both at zero pressure and 0 K.", "In our tests, two codes' Grüneisen parameters differed by up to 0.15 for lines above 170 cm⁻¹, and mostly by up to 0.4 for those from 90 to 150, and none under 90 was compared. For a line near 90 cm⁻¹ that pressure softens fast, they were −5.9 and −4.4.", "In our tests on 20 non-magnetic metals in r²SCAN, 1.5 times the k-points along each axis changed the highest line's Grüneisen parameter by 3% or less in 18, and by 10 and 14% in the other two.", "The k-points can move a metal's low modes far: in our tests a denser mesh raised one by half in one metal, and made a large imaginary one real in another.", "The remaining notes are on the crystal's structure and ground state.", "r²SCAN can give a metal moments that are too large, or that the real one lacks, and can choose the wrong order."], "caution": "Some of these results are doubtful; see the notes after them.", "structure": {"cell": {"a": 6.602, "b": 3.656, "c": 7.658}, "sites": [["Zr", "4c", -0.0326, 0.25, 0.1772], ["Fe", "4c", 0.3699, 0.25, 0.9404], ["Si", "4c", 0.2349, 0.25, 0.6248]], "relaxed_in": "r²SCAN", "starting_structure": "a calculated one from the Materials Project"}, "values": {"highest_mode_slope_cm-1_per_GPa": 4.0, "highest_mode_gruneisen_parameter": 1.55, "least_gruneisen_parameter_of_modes_from_50_cm-1": 1.3, "modes": [{"frequency_cm-1": 120, "symmetry": "Ag", "allowed_in": "Raman", "gruneisen_parameter": 2.2, "slope_cm-1_per_GPa": 1.8, "kinetic_energy_and_motion": "Zr 62%, Fe 23%"}, {"frequency_cm-1": 129, "symmetry": "B1g", "allowed_in": "Raman", "gruneisen_parameter": 2.1, "slope_cm-1_per_GPa": 1.8, "kinetic_energy_and_motion": "Zr 66%, Fe 19%"}, {"frequency_cm-1": 154, "symmetry": "Ag", "allowed_in": "Raman", "gruneisen_parameter": 1.3, "slope_cm-1_per_GPa": 1.4, "kinetic_energy_and_motion": "Zr 72%, Si 20%"}, {"frequency_cm-1": 155, "symmetry": "B1u", "allowed_in": "infrared", "gruneisen_parameter": 1.3, "slope_cm-1_per_GPa": 1.3, "kinetic_energy_and_motion": "Fe 60%, Zr 25%"}, {"frequency_cm-1": 164, "symmetry": "B3u", "allowed_in": "infrared", "gruneisen_parameter": 1.7, "slope_cm-1_per_GPa": 1.8, "kinetic_energy_and_motion": "Zr 70%, Fe 26%"}, {"frequency_cm-1": 166, "symmetry": "Au", "allowed_in": "neither Raman nor infrared", "gruneisen_parameter": 1.7, "slope_cm-1_per_GPa": 1.9, "kinetic_energy_and_motion": "Fe 92%"}, {"frequency_cm-1": 170, "symmetry": "B2g", "allowed_in": "Raman", "gruneisen_parameter": 1.33, "slope_cm-1_per_GPa": 1.5, "kinetic_energy_and_motion": "Zr 72%, Si 16%"}, {"frequency_cm-1": 170, "symmetry": "B3g", "allowed_in": "Raman", "gruneisen_parameter": 1.91, "slope_cm-1_per_GPa": 2.2, "kinetic_energy_and_motion": "Fe 90%"}, {"frequency_cm-1": 180, "symmetry": "B1g", "allowed_in": "Raman", "gruneisen_parameter": 1.86, "slope_cm-1_per_GPa": 2.2, "kinetic_energy_and_motion": "Fe 77%, Zr 23%"}, {"frequency_cm-1": 181, "symmetry": "Au", "allowed_in": "neither Raman nor infrared", "gruneisen_parameter": 1.52, "slope_cm-1_per_GPa": 1.8, "kinetic_energy_and_motion": "Zr 99%"}, {"frequency_cm-1": 186, "symmetry": "B3u", "allowed_in": "infrared", "gruneisen_parameter": 1.43, "slope_cm-1_per_GPa": 1.8, "kinetic_energy_and_motion": "Zr 57%, Fe 35%"}, {"frequency_cm-1": 193, "symmetry": "B3g", "allowed_in": "Raman", "gruneisen_parameter": 1.73, "slope_cm-1_per_GPa": 2.2, "kinetic_energy_and_motion": "Zr 100%"}, {"frequency_cm-1": 196, "symmetry": "B2g", "allowed_in": "Raman", "gruneisen_parameter": 2.11, "slope_cm-1_per_GPa": 2.8, "kinetic_energy_and_motion": "Fe 84%"}, {"frequency_cm-1": 198, "symmetry": "B2u", "allowed_in": "infrared", "gruneisen_parameter": 1.92, "slope_cm-1_per_GPa": 2.5, "kinetic_energy_and_motion": "Fe 62%, Zr 38%"}, {"frequency_cm-1": 200, "symmetry": "B1u", "allowed_in": "infrared", "gruneisen_parameter": 1.81, "slope_cm-1_per_GPa": 2.4, "kinetic_energy_and_motion": "Zr 54%, Fe 45%"}, {"frequency_cm-1": 207, "symmetry": "B2g", "allowed_in": "Raman", "gruneisen_parameter": 1.66, "slope_cm-1_per_GPa": 2.3, "kinetic_energy_and_motion": "Zr 93%"}, {"frequency_cm-1": 208, "symmetry": "Ag", "allowed_in": "Raman", "gruneisen_parameter": 1.76, "slope_cm-1_per_GPa": 2.4, "kinetic_energy_and_motion": "Fe 62%, Zr 34%"}, {"frequency_cm-1": 214, "symmetry": "B3u", "allowed_in": "infrared", "gruneisen_parameter": 2.08, "slope_cm-1_per_GPa": 3.0, "kinetic_energy_and_motion": "Fe 86%; stretches Fe–Si"}, {"frequency_cm-1": 229, "symmetry": "B1u", "allowed_in": "infrared", "gruneisen_parameter": 1.49, "slope_cm-1_per_GPa": 2.3, "kinetic_energy_and_motion": "Zr 58%, Fe 38%"}, {"frequency_cm-1": 235, "symmetry": "Ag", "allowed_in": "Raman", "gruneisen_parameter": 1.34, "slope_cm-1_per_GPa": 2.1, "kinetic_energy_and_motion": "Fe 85%"}, {"frequency_cm-1": 250, "symmetry": "B2g", "allowed_in": "Raman", "gruneisen_parameter": 1.52, "slope_cm-1_per_GPa": 2.5, "kinetic_energy_and_motion": "Fe 88%"}, {"frequency_cm-1": 313, "symmetry": "B2g", "allowed_in": "Raman", "gruneisen_parameter": 1.94, "slope_cm-1_per_GPa": 4.0, "kinetic_energy_and_motion": "Si 82%; stretches Fe–Si"}, {"frequency_cm-1": 320, "symmetry": "B3u", "allowed_in": "infrared", "gruneisen_parameter": 1.61, "slope_cm-1_per_GPa": 3.4, "kinetic_energy_and_motion": "Si 83%; stretches Fe–Si"}, {"frequency_cm-1": 340, "symmetry": "Ag", "allowed_in": "Raman", "gruneisen_parameter": 1.73, "slope_cm-1_per_GPa": 3.9, "kinetic_energy_and_motion": "Si 77%, Fe 19%; stretches Fe–Si"}, {"frequency_cm-1": 342, "symmetry": "B1u", "allowed_in": "infrared", "gruneisen_parameter": 1.59, "slope_cm-1_per_GPa": 3.6, "kinetic_energy_and_motion": "Si 80%; stretches Fe–Si"}, {"frequency_cm-1": 365, "symmetry": "B2g", "allowed_in": "Raman", "gruneisen_parameter": 1.31, "slope_cm-1_per_GPa": 3.2, "kinetic_energy_and_motion": "Si 94%; stretches Fe–Si"}, {"frequency_cm-1": 368, "symmetry": "Au", "allowed_in": "neither Raman nor infrared", "gruneisen_parameter": 1.49, "slope_cm-1_per_GPa": 3.7, "kinetic_energy_and_motion": "Si 93%; stretches Fe–Si"}, {"frequency_cm-1": 374, "symmetry": "B3g", "allowed_in": "Raman", "gruneisen_parameter": 1.51, "slope_cm-1_per_GPa": 3.8, "kinetic_energy_and_motion": "Si 90%; stretches Fe–Si"}, {"frequency_cm-1": 379, "symmetry": "B3u", "allowed_in": "infrared", "gruneisen_parameter": 1.4, "slope_cm-1_per_GPa": 3.5, "kinetic_energy_and_motion": "Si 82%; stretches Fe–Si"}, {"frequency_cm-1": 379, "symmetry": "B1u", "allowed_in": "infrared", "gruneisen_parameter": 1.33, "slope_cm-1_per_GPa": 3.4, "kinetic_energy_and_motion": "Si 84%; stretches Fe–Si"}, {"frequency_cm-1": 381, "symmetry": "Ag", "allowed_in": "Raman", "gruneisen_parameter": 1.46, "slope_cm-1_per_GPa": 3.7, "kinetic_energy_and_motion": "Si 81%, Zr 15%; stretches Fe–Si"}, {"frequency_cm-1": 384, "symmetry": "B2u", "allowed_in": "infrared", "gruneisen_parameter": 1.53, "slope_cm-1_per_GPa": 3.9, "kinetic_energy_and_motion": "Si 84%; stretches Fe–Si"}, {"frequency_cm-1": 386, "symmetry": "B1g", "allowed_in": "Raman", "gruneisen_parameter": 1.55, "slope_cm-1_per_GPa": 4.0, "kinetic_energy_and_motion": "Si 85%; stretches Fe–Si"}], "bulk_modulus_GPa": 150, "percent_change_of_axes_for_1_percent_of_volume": {"a": 0.3, "b": 0.33, "c": 0.36}}, "ground_state": {"method": "r²SCAN", "program": "dft", "energy_above_hull_meV_per_atom": 0, "magnetic_order": "ferromagnetic"}, "notes_on_the_results": {"notes": ["If it's really a metal, free electrons largely hide the infrared lines.", "A separate calculation of its harmonic spectrum, by frozen waves, found no imaginary mode at its own wavevectors."]}, "run_times": {"this_property": ["r²SCAN relaxation in a fixed cell, 6 runs (12 atoms, 480 k-points, spin-polarised): from 16 s (2 steps) to 45 s (4 steps) on 16 vCPUs (AMD EPYC), summing to 3.2 min.", "r²SCAN finite-difference Γ-point phonons with their ground state, 3 runs (12 atoms, 480 k-points, spin-polarised): 11 to 14 min each on 16 vCPUs, summing to 37 min.", "Together these used 11 vCPU-hours."]}}